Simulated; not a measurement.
{"formula": "C5HF4N", "space_group": "Pnma", "property": "lattice thermal conductivity", "of": {"temperature_K": 600}, "method": {"name": "the phonons' Boltzmann equation with three-phonon, four-phonon and isotope scattering, and wave-like tunnelling between branches, on forces from r²SCAN+rVV10", "program": "The DFT code, phono3py 4.13 and FourPhonon 1.3, with our own scripts for the force constants", "known_error": "In our tests near 300 K, some in PBEsol, crystals that were too anharmonic for this method or had imaginary modes came out at 0.3 to 4 times the measured value."}, "notes": ["An element's sites are numbered in the order in which the structure lists them.", "Wavevectors q are in the reciprocal axes of the conventional cell.", "The remaining notes are on the crystal's structure and ground state.", "In a crystal of molecules, the gap in r²SCAN+rVV10 was typically 35 to 45% narrower than by G₀W₀ in our tests."], "caution": "Some of these results are doubtful; see the notes after them.", "structure": {"cell": {"a": 6.477, "b": 7.571, "c": 9.935}, "sites": [["C", "4c", 0.2082, 0.25, 0.0119], ["C", "8d", 0.1048, 0.602, 0.3389], ["C", "8d", 0.2286, 0.5943, 0.4525], ["H", "4c", 0.1115, 0.25, 0.1005], ["N", "4c", 0.4563, 0.25, 0.7842], ["F", "8d", 0.0396, 0.0481, 0.2821], ["F", "8d", 0.215, 0.562, 1.0031]], "relaxed_in": "r²SCAN+rVV10", "starting_structure": "a measured one from the Crystallography Open Database"}, "values": {"conductivity_W_per_m_K": null}, "ground_state": {"method": "r²SCAN+rVV10", "program": "dft", "energy_above_hull_meV_per_atom": 287, "magnetic_order": "none"}, "notes_on_the_results": {"notes": ["The conductivity isn't settled, since the calculation gives its phonons a mean width of 30.3% of their frequencies, counting none as over 100%, which is too wide for the method, whose limit is 8%. That width may be the method's error, since the crystal has stiff bonds, with phonons up to 3242 cm⁻¹, and where such bonds swing, as in a molecular ion, this method can overstate four-phonon scattering. Without four-phonon scattering, whose calculated rates are unsure once they are so high, the mean width would be 5.2%. The fitted force constants give no imaginary phonon.", "Much of the heat would pass by tunnelling between modes, which this method overestimates in a crystal of weakly bound layers, chains or molecules. The solution itself came to 1.59 W/(m K), as a mean over directions. That and the figures below may be far off, and count as no values. In our tests, crystals that were too anharmonic mostly came out at 0.4 to 0.9 times their measured conductivities, but CuI at 4 times. The force constants were fitted to the forces in 36 randomly displaced supercells, with Born charges found by perturbation theory with r²SCAN.", "By direction, the solution came to 0.95 W/(m K) along a, 2.05 along b and 1.78 along c. The lowest isn't settled, since much of it is tunnelling between modes, which this method overestimates across weakly bound layers or chains. The middle principal value, 1.78, may be too high, since 98% of it is tunnelling between modes, which this method overestimates across weakly bound chains or molecules.", "The heat capacity is 2.78 MJ/(m³ K). In displacements as large as classical thermal motion's, the cubic forces are 17% of the harmonic ones. The strongest bonds set that figure, which says little of a loosely held atom. Over all the modes, most of which carry little heat, the phonons' widths are on average 30.3% of their frequencies, and would be 5.2% without four-phonon scattering. Four-phonon collisions make 58% of the scattering of those that carry the heat.", "Half of the heat is carried by phonons below 34 cm⁻¹, and nine tenths below 1142, in a spectrum that reaches 3242 and whose widest gap runs from 1659 to 3241. Half is carried by free paths of over 0.51 nm, in modes that hold 1.1% of the heat capacity. Half is carried by phonons that are faster than 1.5 km/s, and half by those that live longer than 0.43 ps. These medians follow whichever modes still carry the heat, so more scattering can raise them.", "By frequency, in steps of 200 cm⁻¹ from zero, the shares of the heat are 81, 5, 1, 1, 1, 3, 4 and 5%. By branch, counted from the lowest at each wavevector, the first 6 carry 18, 26, 10, 5, 2 and 2%, and the other 126 together 36%.", "These are the 8 modes with the largest shares of the heat on this mesh of 105 wavevectors, each with its number of equivalent wavevectors, its frequency, speed and lifetime, and their joint share: branch 2 at q = (1/7, 0, 1/3), ×4, 20 cm⁻¹, 1.8 km/s, 1.5 ps, 6.0%; branch 3 at q = (1/7, 1/5, 0), ×4, 31 cm⁻¹, 2.2 km/s, 0.91 ps, 4.2%; branch 2 at q = (1/7, 1/5, 0), ×4, 22 cm⁻¹, 2.0 km/s, 0.96 ps, 3.7%; branch 2 at q = (1/7, 0, 0), ×2, 15 cm⁻¹, 2.1 km/s, 1.8 ps, 3.5%; branch 2 at q = (0, 0, 1/3), ×2, 24 cm⁻¹, 2.1 km/s, 0.92 ps, 3.3%; branch 3 at q = (0, 1/5, 0), ×2, 28 cm⁻¹, 2.3 km/s, 0.91 ps, 2.9%; branch 4 at q = (0, 0, 1/3), ×2, 33 cm⁻¹, 2.6 km/s, 0.44 ps, 2.5%; branch 1 at q = (1/7, 1/5, 0), ×4, 19 cm⁻¹, 1.8 km/s, 0.66 ps, 2.1%. The modes nearest Γ also stand for the longer waves that the mesh misses, so their shares, and those of the lowest frequencies, depend on the mesh. The four-phonon rates are sampled at random, so the lifetime and share of a mode that is scattered mostly that way can be far off.", "It would be 15% higher without four-phonon scattering, the same with one isotope of each element, and the same by relaxation times, which treat every collision as resisting the flow. Tunnelling between modes gives 97% of it, or 1.5 W/(m K), which is left out of the shares of the heat above. In grains of 100 nm, whose walls scatter every phonon, it is 1.59 W/(m K), or 100% as much. That includes 1.5 W/(m K) of tunnelling, which was calculated again with the walls' scattering added to the modes' widths. Of the heat in those grains, tunnelling aside, half is carried below 35 cm⁻¹ and nine tenths below 1180, and the lowest three branches carry 54%. Tunnelling isn't calculated again for the mean values without four-phonon scattering and with one isotope of each element, but is held at 1.5 W/(m K).", "By the fitted force constants, the lowest optical mode at Γ is 37 cm⁻¹, with 72% of its kinetic energy on F (49% on F1 and 22% on F2), 18% on C (13% on C2) and 10% on N; and the lowest mode of the waves that double the cell, at q = (1/2, 0, 0), is 22 cm⁻¹, with 59% of its kinetic energy on F (40% on F2 and 19% on F1) and 36% on C (16% on C3). Under 40 cm⁻¹ the fit can be off by tens of cm⁻¹, and can hide a weak instability. A mode can be low because its atoms are heavy, so these shares needn't show which atom is held most loosely.", "At 600 K its phonons are strongly damped. Heat then also shifts their frequencies, which is left out, and can change the value by a third or more. The widths and the four-phonon share may be too high, and the conductivity too low, since the crystal has stiff bonds, with phonons up to 3242 cm⁻¹, and where such bonds swing, as in a molecular ion, this method can overstate four-phonon scattering. Hydrogen's zero-point motion is large, and its effect on the force constants is left out. In our test, r²SCAN gave LiH 1.5 times its measured conductivity, and NaH 3 times a pressed pellet's.", "In its harmonic spectrum, by frozen waves, a mode at Γ or on the zone's boundary is too soft, beside the calculation's noise, to be sure of its frequency or that it's real.", "The remaining notes are on the crystal's structure and ground state.", "Its volume ends 7% smaller than in the measured structure from which it began. The calculation leaves out thermal and zero-point expansion."]}, "run_times": {"this_property": ["Drawing of randomly displaced supercells: 3 s on 4 vCPUs (AMD EPYC).", "r²SCAN+rVV10 single point, 40 runs: from 9 s (132 atoms, 2 k-points) to 57 s (220 atoms, 6 k-points) on 16 vCPUs (Intel Xeon), summing to 15 min.", "r²SCAN DFPT permittivity and Born charges with their ground state (44 atoms, 24 k-points, further k-points of its own for the field's response): 37 s on 16 vCPUs (Intel Xeon).", "phono3py and FourPhonon, phonon Boltzmann transport with three-phonon scattering and randomly sampled four-phonon processes, after a fit of force constants to given forces (44 atoms, 105 three-phonon q-points): 7.2 min on 16 vCPUs (AMD EPYC).", "Together these used 6.0 vCPU-hours."]}}